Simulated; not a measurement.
{"formula": "YAu11In", "space_group": "C2/m", "property": "optical response and colour of a metal", "method": {"name": "r²SCAN", "program": "dft", "known_error": "In our tests on 21 metals, its reflectance near 633 nm missed the measured one by 4 percentage points in the median, but by 19 to 28 in copper, TiN and AuAl₂, and in an earlier test by 38 in VN."}, "notes": ["The spectrum is that of independent particles, without local fields or spin–orbit coupling. The free electrons' damping isn't calculated, but taken as 0.1 eV. The transitions between bands are smeared by 0.1 eV, and their lifetimes, which would smooth peaks and dips, are left out.", "A reflectance is a flat surface's at normal incidence, and the colour is that of its mirror reflection in daylight. They and ε are means over polarisations. The film is free-standing and has that mean ε, and the sunlight is AM1.5G. The sphere is far smaller than the wavelength, and a value for a range is a mean over photon energy.", "r²SCAN puts the filled d bands of Au too high, so any transitions from them begin too low, in a true metal by some tenths of an eV.", "The lowest plasmon is taken as the first energy at which ε₁ rises through zero with an ε₂ under 2, or under 5 if that zero is sharp."], "structure": {"cell": {"a": 5.579, "b": 12.93, "c": 7.487, "beta": 111.23}, "sites": [["Y", "2a", 0, 0, 0], ["Au", "2c", 0, 0, 0.5], ["Au", "4e", 0.25, 0.25, 0], ["Au", "8j", 0.0986, 0.3939, 0.2109], ["Au", "8j", 0.1617, 0.1722, 0.3345], ["In", "2d", 0, 0.5, 0.5]], "relaxed_in": "r²SCAN", "starting_structure": "a guess, made by putting other elements into a known structure and scaling its cell"}, "values": {"unscreened_plasma_energy_of_free_electrons_eV": 4.84, "least_unscreened_plasma_energy_over_polarisations_eV": 4.26, "polarisation_of_plasmon_and_onset": "in the direction in which the crystal conducts best", "lowest_plasmon_eV": null, "interband_onset_eV": null, "reflectance_percent": {"450 nm": 49, "550 nm": 67, "633 nm": 73, "650 nm": 73}, "permittivity_at_633_nm": {"ε1": -14, "ε2": 13}, "interband_ε2": {"0.5 eV": 107, "0.75 eV": 71, "1 eV": 51, "1.25 eV": 34, "1.5 eV": 24, "2 eV": 12, "3 eV": 8.9, "5 eV": 4.7}, "plasmonic_quality_−ε1/ε2_at_633_nm": 1.0, "colour_CIELAB": {"L*": 85, "a*": 0, "b*": 15, "C*": 15}, "sunlight_absorbed_by_an_opaque_piece_percent": 29, "daylight_through_a_10_nm_film_percent": 35, "width_of_hyperbolic_range_eV": 0.0, "absorption_of_a_small_sphere_in_water_um2_per_um3": {"400 to 700 nm": 24, "700 to 1350 nm": 3.1}, "mean_interband_ε2_from_800_to_2500_nm": 53}, "ground_state": {"method": "r²SCAN", "program": "dft", "energy_above_hull_meV_per_atom": 78, "magnetic_order": "none"}, "notes_on_the_results": {"notes": ["The free electrons' plasma energy is 4.84 eV (5.3 at 16° from c, 4.9 along b and 4.3 at 37° from a). The plasmon is given for light polarised in the direction in which the crystal conducts best. That polarisation's ε₁ first rises through zero at 6.15 eV, but with an ε₂ of 3.2 that is too damped to count as a plasmon. With such a loss a zero counts only if its width is under a fifth of its energy, and this one's width is 3.13 eV. That polarisation has no plasmon up to 22 eV.", "For light polarised in the direction in which the crystal conducts best, the ε₂ of the transitions between bands is already over 1 at 0.3 eV, the lowest energy that is looked at, so no onset is given.", "At 633 nm, depending on the polarisation, the reflectance runs from 71 to 74%, a contrast of 3 points.", "The absorption of a small sphere of it in water has no strong, clear peak between 0.5 and 5 eV, but rises to 98 μm² per μm³ by 5 eV. The sphere's plasmon needs ε₁ near −3.5 and a small ε₂.", "From 5.99 eV to 6.17 eV, ε₁ is negative for one polarisation and positive for another. But to count as hyperbolic it has to be larger in size than ε₂ in both, and no such range is 0.05 eV wide. Within that stretch it comes nearest at 6.06 eV, where ε is −0.21 + 3.2i at 43° from c and 0.21 + 3.3i along b."]}, "run_times": {"this_property": ["r²SCAN single point with independent-particle optics (13 atoms, 240 k-points, 196 bands, k·p interpolation between the k-points): 74 s on 16 vCPUs (Intel Xeon)."]}}